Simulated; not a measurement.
{"formula": "LiRuF6", "space_group": "R-3", "property": "electronic permittivity and Born charges", "method": {"name": "HSE06 perturbation theory, with the ions held, on the structure from r²SCAN, in its magnetic order and averaged over that order's domains", "program": "dft", "known_error": "In our tests of HSE06 on 15 magnetic insulators, beside four in which it gave no value or didn't finish, the electronic permittivity was typically 6% from the measured one, and no crystal's mean error was much over 10%, except in two compounds of Eu, whose values were 20 and 51% too high, but no tested crystal had a moment on a 4d or 5d metal."}, "notes": ["The indices and the reflectance, at normal incidence, hold well below the gap and above the vibrations, and the polarisability is by Clausius and Mossotti's relation. A single permittivity is a mean over directions, and the single index and the reflectance follow from the mean electronic permittivity. The principal indices are listed lowest first, and the birefringence is their spread.", "Tensors have x along a and y in the plane of a and b, and a Born tensor is that of the atom at its site's listed position, with a row for each direction of the field.", "The structure's stability wasn't tested in HSE06.", "The remaining notes are on the crystal's structure and ground state.", "r²SCAN can choose the wrong magnetic order, or give one to a crystal that really has none."], "caution": "The crystal's structure or ground state is in some doubt; see the notes after the results.", "structure": {"cell": {"a": 5.026, "c": 13.505}, "sites": [["Li", "3a", 0, 0, 0], ["Ru", "3b", 0, 0, 0.5], ["F", "18f", 0.0141, 0.3831, 0.2467]], "relaxed_in": "r²SCAN", "starting_structure": "a calculated one from the Materials Project"}, "values": {"electronic_permittivity": 2.47, "refractive_index": 1.57, "principal_refractive_indices": [1.571, 1.574, 1.574], "birefringence": 0.003, "reflectance_below_the_gap": 0.05, "electronic_polarisability_Å3_per_formula_unit": 7.74, "electronic_permittivity_tensor": [[2.48, 0, 0], [0, 2.48, 0], [0, 0, 2.47]], "born_charges_e": [{"site": "Li", "mean": 1.41, "tensor": [[1.35, -0.31, 0], [0.31, 1.35, 0], [0, 0, 1.54]]}, {"site": "Ru", "mean": 4.53, "tensor": [[4.6, 0.15, 0], [-0.15, 4.6, 0], [0, 0, 4.4]]}, {"site": "F", "mean": -0.99, "tensor": [[-0.91, -0.46, 0.49], [-0.51, -1.07, 0.56], [0.48, 0.52, -0.99]]}]}, "ground_state": {"method": "r²SCAN", "program": "dft", "energy_above_hull_meV_per_atom": 0, "magnetic_order": "antiferromagnetic"}, "notes_on_the_results": {"notes": ["The remaining notes are on the crystal's structure and ground state.", "Without a U, the gap in r²SCAN of a compound with moments on an open d shell can be several times too narrow.", "The ground state leaves out spin–orbit coupling, which is strong on Ru, and can change or remove the moments, and with them the order and any gap."]}, "run_times": {"this_property": ["HSE06 single point (16 atoms, 24 k-points, spin-polarised): 10 s on 16 vCPUs (AMD EPYC).", "HSE06 DFPT permittivity and Born charges with their ground state (16 atoms, 24 k-points, further k-points of its own for the field's response, spin-polarised): 2.2 min on 16 vCPUs (AMD EPYC).", "Together these used 38 vCPU-minutes."]}}